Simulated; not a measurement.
{"formula": "MgIr2Ge", "space_group": "Cmcm", "property": "relaxed structure and formation energy", "method": {"name": "r²SCAN", "program": "our DFT code", "known_error": "On alloys and other crystals with few anions or none in our tests, it missed measured formation enthalpies by 0.05 eV per atom and volumes by 1.5% on average. Its competing phases and elements may have used any of our builds. Put on one zero, their energies agreed within 0.13 meV per atom in nine of ten, but about one magnetic run in fifty ended in another state."}, "notes": ["A learned potential took the relaxation's first steps, and DFT finished it. No distortion of lower symmetry was looked for, except any that an order of spins or orbitals brings, so the crystal may be unstable against one.", "The values with spin–orbit coupling rest on a further run, with no atom moved. All the others leave it out. In our tests on six compounds, our DFT code and VASP differed by 0.01 eV per atom on average in the coupling's effect on the formation energy.", "The hull is built from a list of measured and predicted phases of these elements, in the same method. Most of those were relaxed by a learned potential and then loosely by DFT, which in a few left the potential's cell as it was.", "In our tests the cohesive energies of 22 transition metals missed by 0.4 eV per atom on average, and a compound carries its elements' errors in proportion.", "The states at the Fermi level are averaged over about 0.1 eV.", "The formation energy is relative to hcp Mg, fcc Ir and diamond Ge."], "values": {"formation_energy_eV_per_atom": -0.347, "energy_above_hull_meV_per_atom": 82, "cohesive_energy_eV_per_atom": 5.31, "band_gap_eV": 0.0, "states_at_fermi_level_per_eV_per_atom": 0.67, "unenhanced_sommerfeld_coefficient_mJ_per_K2_per_mol_of_atoms": 1.57, "density_g_per_cm3": 13.44, "volume_Å3_per_atom": 14.87, "magnetic_order": "none", "formation_energy_with_spin_orbit_eV_per_atom": -0.324, "band_gap_with_spin_orbit_eV": 0.0, "states_at_fermi_level_with_spin_orbit_per_eV_per_atom": 0.62, "dimensions_of_bonding": 3, "is_polar": false, "nearest_neighbours_Å": {"Ir–Ge": 2.48, "Mg–Ir": 2.79}, "neighbours": {"Mg": "8 Ir (4 at 2.79 and 4 at 2.80 Å), 3 Ge (1 at 2.83 and 2 at 2.91 Å) and 2 Mg at 2.97 Å", "Ir": "3 Ge (1 at 2.48 and 2 at 2.53 Å), 4 Mg (2 at 2.79 and 2 at 2.80 Å) and 5 Ir (1 at 2.84, 2 at 2.96 and 2 at 2.97 Å)", "Ge": "6 Ir (2 at 2.48 and 4 at 2.53 Å), 3 Mg (1 at 2.83 and 2 at 2.91 Å) and 2 Ge at 2.97 Å"}, "lowest_mixture_of_other_formulas": [{"formula": "Mg4Ir7Ge6", "space_group": "Im-3m", "share_of_atoms": 0.654, "formation_energy_eV_per_atom": -0.48, "structure_is_from": "Alexandria"}, {"formula": "MgIr3", "space_group": "Imm2", "share_of_atoms": 0.231, "formation_energy_eV_per_atom": -0.28, "structure_is_by_analogy": true}, {"formula": "Mg2Ir3Ge", "space_group": "P-3m1", "share_of_atoms": 0.115, "formation_energy_eV_per_atom": -0.44, "structure_is_from": "our own calculations"}], "energy_above_that_mixture_meV_per_atom": 82}, "structure": {"cell": {"a": 2.967, "b": 10.679, "c": 7.51}, "sites": [["Mg", "4c", 0, 0.0241, 0.25], ["Ir", "8f", 0, 0.3683, 0.0264], ["Ge", "4c", 0, 0.7587, 0.25]], "relaxed_in": "r²SCAN", "before_relaxation": {"source": "a calculated one from the Alexandria database", "space_group": "Cmcm", "cell": {"a": 2.977, "b": 10.767, "c": 7.62}, "sites": [["Mg", "4c", 0, 0.0243, 0.25], ["Ir", "8f", 0, 0.3693, 0.0256], ["Ge", "4c", 0, 0.7588, 0.25]]}}, "notes_on_the_results": {"notes": ["Another structure of this formula, one from the Materials Project in space group Fm-3m, lies 2 meV per atom below the crystal, which counts as a tie, and its volume is about 5% smaller.", "Weak moments appear on a coarse mesh of k-points, but not on the finest."]}, "run_times": {"relaxation_and_ground_state": ["The learned potential PET-MAD, first guess at the structure, which DFT may not use (8 atoms): 12 s on 4 vCPUs (Intel Xeon).", "Our DFT code, r²SCAN single point, 8 runs (8 atoms): from 9 s (288 k-points, light settings) to 25 s (288 k-points, spin-polarised, light settings) on 4 vCPUs (AMD EPYC), summing to 1.9 min.", "Our DFT code, r²SCAN single point, 4 runs (spin-polarised): from 8 s (16 atoms, 144 k-points, light settings) to 19 s (8 atoms, 864 k-points) on 16 vCPUs (AMD EPYC), summing to 54 s.", "Our DFT code, r²SCAN relaxation, 2 runs (8 atoms, spin-polarised): 15 s (320 k-points, 6 steps) and 32 s (864 k-points, 5 steps) on 16 vCPUs (AMD EPYC).", "Our DFT code, r²SCAN single point with band energies (8 atoms, 432 k-points, bands at 343 k-points): 7 s on 16 vCPUs (AMD EPYC).", "Our DFT code, r²SCAN single point with density of states (8 atoms, 192 k-points, 1,536-point k-mesh for the density of states): 6 s on 16 vCPUs (AMD EPYC).", "Our DFT code, r²SCAN+SOC single point with density of states (8 atoms, 192 k-points, 1,536-point k-mesh for the density of states): 25 s on 16 vCPUs (AMD EPYC).", "Together these used 46 vCPU-minutes."]}}